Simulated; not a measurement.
{"fragment": "BCl2", "formula": "BCl2", "face": "W(110)", "about": "Part of a network of reactions for the thermal atomic layer deposition of W on itself. The slab was cut from the crystal at rev-vdW-DF2's lattice (a = 3.172 Å), and is 6.7 Å thick, with its lowest 50% of atoms held. In rev-vdW-DF2's tests of this slab with Cl, CO and an adatom, a finer k-mesh than the energies' moved an energy of adsorption by up to 0.04 eV (2.1%), a wider cell (where the site was the same) by 0.010 eV (0.5%), and more held layers by 0.02 eV (0.8%), where the percentages are of those energies' mean size.", "method": "Plane-wave PAW DFT. rev-vdW-DF2 made the structures and vibrations, from starts that learned potentials proposed, and r²SCAN+rVV10, optB88-vdW and RPBE are single points on those structures. optB88-vdW is close kin to rev-vdW-DF2, so their agreement shows little, and RPBE has no dispersion, so it binds large fragments too weakly. A star marks what is adsorbed. Each fragment is alone in its cell on a clean face, where a film that grows is crowded and rough. Energies are electronic, with no zero-point energy unless they say so. The slab is W64, with its lowest 32 atoms held, in a cell of 1.14 nm² by 22.5 Å, with a dipole correction. Its k-mesh is 3×3 for structures and 3×3 for energies, which are extrapolated from a Gaussian smearing of 0.2 eV. Each energy had a search for lower electronic states. rev-vdW-DF2's also tested for a magnet, and the other methods have spin only where it found one. Free molecules and solids were relaxed in rev-vdW-DF2 too, in cells and meshes of their own, and each method has one cutoff for them and the slab. Atoms count as bonded within 1.22 times the sum of their covalent radii plus 0.1 Å, and hollows of different stacking aren't told apart. Wavenumbers are with the slab held still, so by the reduced mass the stretch of a bond to one of its atoms is too low, by up to about half where that atom is much the lighter.", "search": "The learned potential PET-MAD relaxed 112 starts, which were made by docking it at random sites. It then tried 64 changes to the lowest. Another learned potential relaxed 144 more starts. DFT relaxed 5 of the proposed structures.", "known_errors": ["Against 9 binding energies of H, O and small molecules on Ru, Rh and Ir, derived from measurements, the mean absolute error was 0.33 eV (29% of the mean size) in rev-vdW-DF2, 0.49 (43%) in r²SCAN+rVV10, 0.33 (29%) in optB88-vdW and 0.29 (25%) in RPBE. In rev-vdW-DF2, all of them were too strong. RPBE's error is mostly that of NH₃ and two alkanes, which it binds too weakly or not at all. In rev-vdW-DF2, 7 differences between them of over 0.2 eV (0.61 on average) were 25% off, and 100% had the right sign. So rev-vdW-DF2 missed our pass mark (0.2 eV and 25%, with differences under 50% off and 85% right in sign). Trends between faces are barely tested. No measured case had a halogen, a precursor or a large ligand, or was on Mo or a compound.", "A random 75 early fragments were searched again, about three times as hard and from another seed. In rev-vdW-DF2 that found a state over 0.1 eV lower (3% of a mean formation energy) in 6 of them, by at most 0.8 eV. The larger ones among them had had about 50 to 65 starts on PET-MAD, where later ones have 112."], "first_starts_that_became_something_else_on_PET-MAD": {"BCl* + Cl*": 35}, "formation_energy_eV": {"reaction": "2 HCl(g) + BH3(g) → BCl2* + 2.5 H2(g)", "rev-vdW-DF2": -3.43, "r²SCAN+rVV10": -3.67, "optB88-vdW": -3.31, "RPBE": -2.36, "range": "1.31 eV, 41% of their mean size (0.36 eV without RPBE)", "signs": "agree"}, "in_rev-vdW-DF2": {"bonded": "Cl to 2 W; B to 3 W; Cl to 1 W", "bonds_to_the_slab_Å": {"Cl1–W(s)": [2.59, 2.71], "B2–W(s)": [2.21, 2.36, 2.48], "Cl3–W(s)": [2.69]}, "own_bonds_Å": {"Cl1–B2": 1.94, "B2–Cl3": 1.86}, "bader_charge_e": -0.88, "bader_charges_e": {"Cl1": -0.61, "B2": 0.37, "Cl3": -0.64}, "work_function_eV": {"clean": 5.02, "with_it": 4.86}, "d_band_centre_of_the_bonded_atoms_when_clean_eV": 0.0, "largest_move_of_a_slab_atom_Å": 0.08, "wavenumbers_cm-1": "82 93 106 151 182 254 319 521 633", "poses_and_their_eV_above_it_on_the_structures_mesh": [["Cl to 2 W; B to 3 W; Cl to 1 W", 0.0], ["Cl to 1 W (×2); B to 3 W", 0.13], ["Cl to 1 W (×2); B to 4 W", 0.16]], "structure_Å": "Cl1 0.00 0.00 2.29; B2 -0.59 1.72 1.61; Cl3 -1.86 2.48 2.74; W(s) -1.27 -0.07 0.03; W(s) 1.53 -0.08 0.06; W(s) -2.18 2.53 0.07; W(s) 0.64 2.59 0.00"}, "doubts": ["Some of these results are doubtful; see the notes after them."], "notes_on_the_results": {"doubts": ["In DFT 1 of its 5 starts didn't stay whole, and the lowest of those became BCl* + Cl*, so this minimum may be a high and short-lived one, whose energy is no guide to how strongly the face binds it."]}, "run_times": ["a search for a fragment's poses with the learned potential PET-MAD (67 atoms): 215 s on 16 vCPUs (Intel Xeon).", "relaxations with a learned potential, and not DFT (67 atoms): 12 s on one shared H100.", "rev-vdW-DF2 relaxation of a slab, 6 runs (64 to 67 atoms): 78 to 316 s each on 16 vCPUs (AMD EPYC, Intel Xeon).", "rev-vdW-DF2 single point on a slab, with a search for lower electronic states, 3 runs (64 to 67 atoms): 35 to 337 s each on 16 vCPUs (AMD EPYC).", "r²SCAN+rVV10 single point on a slab, with a search for lower electronic states, 2 runs (64 to 67 atoms): 142 to 196 s each on 16 vCPUs (AMD EPYC, Intel Xeon).", "optB88-vdW single point on a slab, with a search for lower electronic states, 2 runs (64 to 67 atoms): 59 to 75 s each on 16 vCPUs (AMD EPYC).", "RPBE single point on a slab, with a search for lower electronic states, 2 runs (64 to 67 atoms): 36 to 38 s each on 16 vCPUs (AMD EPYC).", "rev-vdW-DF2 force constants of an adsorbate by finite differences in the DFT code (67 atoms): 728 s on 16 vCPUs (Intel Xeon)."]}